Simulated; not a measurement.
{"formula": "Sc2CoSn2", "space_group": "C2/m", "property": "relaxed structure and formation energy", "method": {"name": "r²SCAN", "program": "dft", "known_error": "On magnetic metals in our tests, it missed measured formation enthalpies by 0.08 eV per atom and volumes by 2% on average. Its competing phases and elements may have used any of our builds. Put on one zero, their energies agreed within 0.13 meV per atom in nine of ten, but about one magnetic run in fifty ended in another state."}, "notes": ["A learned potential took the relaxation's first steps, and DFT finished it. No distortion of lower symmetry was looked for, except any that an order of spins or orbitals brings, so the crystal may be unstable against one.", "The values with spin–orbit coupling rest on a further run, with no atom moved and the spins started along c. All the others leave it out.", "The hull is built from a list of measured and predicted phases of these elements, in the same method. Most of those were relaxed by a learned potential and then loosely by DFT, which in a few left the potential's cell as it was.", "In our tests the cohesive energies of 22 transition metals missed by 0.4 eV per atom on average, and a compound carries its elements' errors in proportion.", "The states at the Fermi level are averaged over about 0.1 eV.", "A label such as Sc1 counts that element's sites, in the structure's order.", "The formation energy is relative to hcp Sc (ferromagnetic in r²SCAN, unlike the real metal; the moments lower that metal by about 40 meV per Sc atom), ferromagnetic fcc Co (lower in r²SCAN than its usual form) and grey Sn.", "Our list of phases has no other structure of this formula, so none was compared.", "r²SCAN puts the magnetic metals Cr, Fe and Co too low in energy beside many of their compounds, so one that has been made can seem unstable, most of all where that element is among its competing phases. In our tests, the formation energies of CoSb, Co₂P, Zr₂Co, HfCo₂, FeGe, FeSi and Cr₃Si lay about 0.1 to 0.2 eV per atom above measured ones, but those of Pt's alloys with Cr or Fe (CrPt₃, FePt, FePt₃ and Fe₃Pt) lay about as far below. r²SCAN puts grey tin, the reference for Sn, about 0.1 eV per atom too far below white tin, the metal (against the real difference in Mehl et al., arXiv:2010.07168). So a metal's formation energy can be about 0.1 eV too high for each Sn atom, as our fit to measured intermetallics also finds, with a wide scatter. That changes its energy above the hull only where elemental Sn is a competing phase."], "caution": "Some of these results are doubtful; see the notes after them.", "values": {"formation_energy_eV_per_atom": -0.503, "energy_above_hull_meV_per_atom": 59, "cohesive_energy_eV_per_atom": 4.36, "band_gap_eV": 0.0, "states_at_fermi_level_per_eV_per_atom": 0.44, "unenhanced_sommerfeld_coefficient_mJ_per_K2_per_mol_of_atoms": 1.03, "density_g_per_cm3": 6.28, "volume_Å3_per_atom": 20.44, "magnetic_order": "antiferromagnetic", "kind_of_order_is_decided_in_this_method": true, "net_moment_μB_per_formula_unit": 0.0, "formation_energy_with_spin_orbit_eV_per_atom": -0.505, "band_gap_with_spin_orbit_eV": 0.0, "states_at_fermi_level_with_spin_orbit_per_eV_per_atom": 0.44, "dimensions_of_bonding": 3, "is_polar": false, "nearest_neighbours_Å": {"Co–Sn": 2.51, "Sc–Co": 2.78}, "neighbours": {"Sc1": "4 Co (1 at 2.78, 2 at 3.19 and 1 at 3.53 Å), 7 Sn at 2.96 to 3.25 Å and 4 Sc (1 at 3.41, 1 at 3.49 and 2 at 3.63 Å)", "Sc2": "2 Co at 2.83 Å, 6 Sn (2 at 2.97, 2 at 3.05 and 2 at 3.17 Å) and 4 Sc (1 at 3.41, 1 at 3.54 and 2 at 3.63 Å)", "Co": "4 Sn (2 at 2.51, 1 at 2.57 and 1 at 2.71 Å) and 5 Sc (1 at 2.78, 2 at 2.83 and 2 at 3.19 Å)", "Sn1": "3 Co (2 at 2.51 and 1 at 2.71 Å), 6 Sc at 2.97 to 3.25 Å and 1 Sn at 2.99 Å", "Sn2": "1 Co at 2.57 Å, 1 Sn at 2.86 Å and 7 Sc at 2.96 to 3.17 Å"}, "lowest_mixture_of_other_formulas": [{"formula": "ScSn", "space_group": "I4_1/amd", "share_of_atoms": 0.6, "formation_energy_eV_per_atom": -0.695, "structure_is_by_analogy": true}, {"formula": "ScCo2Sn", "space_group": "Fm-3m", "share_of_atoms": 0.4, "formation_energy_eV_per_atom": -0.364, "structure_is_from": "the Materials Project"}], "energy_above_that_mixture_meV_per_atom": 59}, "structure": {"cell": {"a": 10.314, "b": 4.241, "c": 10.383, "beta": 115.86}, "sites": [["Sc", "4i", 0.008, 0, 0.1715], ["Sc", "4i", 0.1821, 0, 0.6302], ["Co", "4i", 0.2792, 0, 0.1762], ["Sn", "4i", 0.34, 0, 0.9474], ["Sn", "4i", 0.465, 0, 0.6188]], "relaxed_in": "r²SCAN", "before_relaxation": {"source": "a calculated one from the Alexandria database", "space_group": "C2/m", "cell": {"a": 10.346, "b": 4.252, "c": 10.393, "beta": 116.08}, "sites": [["Sc", "4i", 0.0093, 0, 0.172], ["Sc", "4i", 0.181, 0, 0.6303], ["Co", "4i", 0.2805, 0, 0.1772], ["Sn", "4i", 0.3394, 0, 0.9483], ["Sn", "4i", 0.4627, 0, 0.6181]]}}, "notes_on_the_results": {"notes": ["The relaxed crystal is itself among the listed phases, one built by analogy with a form of Sc₂CoSi₂.", "Only some starts reach its moments, and DFT often gives such a metal moments that the real one lacks, so this one's may not be real."]}, "run_times": {"relaxation_and_ground_state": ["The learned potential PET-OMat, first guess at the structure, which DFT may not use (10 atoms): 10 s on 4 vCPUs (AMD EPYC).", "r²SCAN single point, 5 runs (10 atoms): from 13 s (196 k-points, light settings) to 29 s (64 k-points, spin-polarised) on 4 vCPUs (AMD EPYC), summing to 98 s.", "r²SCAN single point, 16 runs: from 14 s (10 atoms, 196 k-points, spin-polarised, light settings) to 66 s (20 atoms, 98 k-points, spin-polarised, light settings) on 16 vCPUs, summing to 7.8 min.", "r²SCAN relaxation, 4 runs: from 19 s (10 atoms, 240 k-points, 7 steps) to 63 s (20 atoms, 120 k-points, spin-polarised, 6 steps) on 16 vCPUs (AMD EPYC), summing to 2.9 min.", "r²SCAN single point with band energies (20 atoms, 240 k-points, bands at 167 k-points, spin-polarised): 2.0 min on 16 vCPUs (AMD EPYC).", "r²SCAN single point with density of states (20 atoms, 63 k-points, 504-point k-mesh for the density of states, spin-polarised): 28 s on 16 vCPUs (AMD EPYC).", "r²SCAN+SOC single point with density of states (20 atoms, 63 k-points, 504-point k-mesh for the density of states): 3.6 min on 16 vCPUs (AMD EPYC).", "Together these used 4.6 vCPU-hours."]}}